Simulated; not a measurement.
{"formula": "LaNiIn", "space_group": "P-62m", "property": "pair of antisites", "of": {"defect": "In and Ni on each other's sites", "charge": 0}, "method": {"name": "r²SCAN supercell, relaxed in a fixed cell", "program": "dft", "known_error": "It wasn't checked against measurement; in our tests larger cells changed it by up to 0.52 eV, and may change it by more where the two atoms aren't neighbours or leave their sites."}, "notes": ["Two nearby atoms of unlike elements, from among In, La and Ni, were exchanged in a supercell of 54 atoms that repeats every 11.1 Å, and all atoms were relaxed in the fixed cell.", "An element's sites are numbered in the order in which the structure lists them.", "The remaining notes are on the crystal's structure and ground state.", "A real form can lie above another if it is made at high pressure or temperature. DFT can also misrank two forms, as r²SCAN puts rutile above anatase, and hcp Co above bcc."], "caution": "The crystal's structure or ground state is in some doubt; see the notes after the results.", "values": {"energy_to_exchange_two_nearby_atoms_eV": 1.21}, "structure": {"cell": {"a": 7.587, "c": 4.035}, "sites": [["La", "3f", 0.4177, 0, 0], ["Ni", "1a", 0, 0, 0], ["Ni", "2d", "1/3", "2/3", 0.5], ["In", "3g", 0.7595, 0, 0.5]], "relaxed_in": "r²SCAN", "starting_structure": "a calculated one from the Materials Project"}, "ground_state": {"method": "r²SCAN", "program": "dft", "energy_above_hull_meV_per_atom": 41, "magnetic_order": "none"}, "notes_on_the_results": {"notes": ["The cheapest pair that stays exchanged is In–Ni2 (2.95 Å), whose exchange takes 1.21 eV.", "The mean distance to the atoms that were nearest to each site goes from 2.83 to 2.83 Å with Ni on In's site (3 Ni and 1 In, which end at 2.50 to 3.52 Å) and from 3.01 to 3.14 Å with In on Ni2's site (6 La, 1 Ni and 2 In, which end at 2.79 to 3.33 Å). Those atoms are each site's nearest before the swap, and needn't be so afterwards.", "A learned potential (PET-OMat) gave DFT its first guesses, and found no other low minimum by pushing the atoms around this pair, leaving aside any in which it goes back. Also relaxed: In–Ni1 (2.72 Å), 0.28 eV higher; In–La (3.29 Å), 0.55 eV higher; In–La (3.42 Å), 0.74 eV higher; La–Ni2 (5.77 Å), 1.56 eV higher; La–Ni2 (6.47 Å), 3.64 eV higher; La–Ni2 (6.54 Å) from its first guess, 3.69 eV higher; La–Ni2 (6.54 Å) from a pushed guess, 3.76 eV higher. Part of that comparison is only on the relaxation's coarser k-points. La–Ni2 (3.04 Å) and La–Ni1 (3.17 Å) don't count, since on relaxing one of the two atoms goes back to its own site. A further pair was relaxed only with that potential, which can't rule out La–Ni1 (4.42 Å).", "The remaining notes are on the crystal's structure and ground state.", "The crystal lies 41 meV per atom above another structure of this formula, one from OQMD in space group C2/m."]}, "run_times": {"this_property": ["The learned potential PET-OMat, relaxations of a supercell with an antisite pair, 2 runs (54 atoms): 63 s (6 defect positions) and 71 s (4 defect positions) on 16 vCPUs (AMD EPYC).", "r²SCAN relaxation in a fixed cell, 13 runs (54 atoms, 3×3×3 k-mesh): from 2.3 min (4 steps) to 17 min (26 steps) on 16 vCPUs, summing to 89 min.", "r²SCAN single point, 24 runs: from 67 s to 14 min (both of those: 54 atoms, 3×3×3 k-mesh, spin-polarised) on 16 vCPUs, summing to 2.6 h.", "r²SCAN single point (9 atoms, 162 k-points): 25 s on 4 vCPUs (Intel Xeon).", "Together these used 65 vCPU-hours.", "Its runs, timed or not, include those on the perfect crystal."]}}